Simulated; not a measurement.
{"formula": "LaZnF5", "space_group": "C2/c", "property": "electric field gradients and quadrupole couplings", "method": {"name": "r²SCAN", "program": "dft", "known_error": "In our tests on 74 crystals, 83 quadrupole couplings of various elements lay typically 10% from the measured ones, and within 25% four times in five, though small ones can be far off."}, "notes": ["The gradients are for atoms at rest. Vzz is the tensor's principal value of largest size. A coupling is the size of eQVzz/h, for the isotope's tabulated quadrupole moment Q (Stone, IAEA, INDC(NDS)-0833, 2021). A site's number counts its element's sites in the structure's order.", "The remaining notes are on the crystal's structure and ground state.", "The gap of a halide in r²SCAN is typically 25 to 35% too narrow, by our tests."], "caution": "Some of these results are doubtful; see the notes after them.", "values": {"sites": {"La": {"Vzz_1e21_V_per_m2": -6.09, "asymmetry": 0.35, "Vzz_axis": "towards a neighbouring F", "isotope": "139La", "quadrupole_coupling_size_MHz": 30.4, "highest_NQR_line_MHz": 6.42}, "Zn": {"Vzz_1e21_V_per_m2": -4.82, "asymmetry": 0.55, "isotope": "67Zn", "quadrupole_coupling_size_MHz": 14.2, "highest_NQR_line_MHz": 4.05}, "F1": {"Vzz_1e21_V_per_m2": 6.2, "asymmetry": 0.89}, "F2": {"Vzz_1e21_V_per_m2": 4.01, "asymmetry": 0.95}, "F3": {"Vzz_1e21_V_per_m2": 6.92, "asymmetry": 0.06}}}, "structure": {"cell": {"a": 9.331, "b": 6.761, "c": 7.967, "beta": 115.22}, "sites": [["La", "4e", 0, 0.443, 0.25], ["Zn", "4a", 0, 0, 0], ["F", "4e", 0, 0.0861, 0.25], ["F", "8f", 0.0106, 0.304, 0.9692], ["F", "8f", 0.2307, 0.0219, 0.6181]], "relaxed_in": "r²SCAN", "starting_structure": "a calculated one from the Alexandria database"}, "ground_state": {"method": "r²SCAN", "program": "dft", "energy_above_hull_meV_per_atom": 103, "magnetic_order": "none"}, "notes_on_the_results": {"notes": ["Where the asymmetry is near 1, Vzz's sign and axis say little."]}, "run_times": {"this_property": ["r²SCAN single point with electric field gradients (14 atoms, 192 k-points): 8 s on 16 vCPUs (AMD EPYC)."]}}